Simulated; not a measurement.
{"formula": "Tl2MnTi2S6", "space_group": "C2/m", "property": "band gap", "method": {"name": "HSE06, without phonons or spin–orbit coupling, but for the values that name the coupling", "program": "dft", "known_error": "In our tests on 44 magnetic insulators of 3d metals, HSE06 missed the measured gap, mostly an edge of absorption, by 0.7 eV on average, and was usually too wide."}, "notes": ["The least direct gap is taken within one spin.", "HSE06 can hold up moments and open a false gap in a compound that is really a metal, as many with one d electron or a mixed valence are.", "That is with the moments along c, and is only an estimate, since a magnet's band edges may be other states in the two methods.", "Coordinates of k are in the reciprocal axes of the conventional cell.", "The remaining notes are on the crystal's structure and ground state.", "r²SCAN can choose the wrong magnetic order, or give one to a crystal that really has none."], "values": {"band_gap_eV": 1.14, "gap_type": "indirect", "valence_top_at": "zone-boundary point k = (0, 0, 0.5)", "conduction_bottom_at": "zone-boundary point k = (0, 1, 0.5)", "least_direct_gap_eV": 1.34, "least_direct_gap_at": "zone-boundary point k = (0, 1, 0.5)", "band_gap_with_spin_orbit_eV": 1.12}, "structure": {"cell": {"a": 6.193, "b": 10.749, "c": 7.757, "beta": 104.83}, "sites": [["Tl", "4g", 0, 0.1636, 0], ["Mn", "2c", 0, 0, 0.5], ["Ti", "4h", 0, 0.3331, 0.5], ["S", "4i", 0.2887, 0, 0.3174], ["S", "8j", 0.2316, 0.1728, 0.6829]], "relaxed_in": "r²SCAN", "starting_structure": "a calculated one from the Alexandria database"}, "ground_state": {"method": "r²SCAN", "program": "dft", "energy_above_hull_meV_per_atom": 12, "band_gap_eV": 0.42, "band_gap_with_spin_orbit_eV": 0.4, "magnetic_order": "ferromagnetic"}, "notes_on_the_results": {"notes": ["Both edges belong to the minority spin.", "The gap with spin–orbit coupling is HSE06's, less the 0.02 eV that the coupling takes from the gap in r²SCAN on this structure.", "The coupling changes the ground state's gap by at most a third, and on average narrows its direct gaps by under a third of the least one, so the bands are taken not to be inverted by it."]}, "run_times": {"this_property": ["HSE06 single point with band energies (11 atoms, 30 k-points, bands at 9 k-points, spin-polarised): 27 s on 16 vCPUs (Intel Xeon)."]}}